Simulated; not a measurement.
{"property": "charge levels of a point defect", "host": "fluorite CaF₂", "formula": "CaF2", "space_group": "Fm-3m", "defect": "an interstitial F", "symbol": "F_i", "method": "The defects' values and the gaps are calculated by DFT, and not measured. The main ones are the hybrid HSE06's, with PBE0's and r²SCAN's beside them where those were obtained. The program is the DFT code (and for some runs version 0.2.0), a plane-wave PAW code, at 420 eV, with one mean-value k-point in each supercell. In every functional the cell is held at r²SCAN's lattice, and the host's sites and the distances between them are r²SCAN's. At each charge r²SCAN relaxed many starts in the small cell (sites, bonds made or broken, spins and random moves), and the best of those in the main cell. HSE06 then relaxed the best few at the charges that might be stable, with further starts where a carrier might settle on one atom. PBE0, whose gap is wider, relaxed HSE06's lowest states again. Charged cells have Kumagai and Oba's correction (Phys. Rev. B 89, 195205), by our own code, with the static permittivity. Band edges are the perfect crystal's in the same functional, a hybrid's from a coarse mesh plus r²SCAN's change to a fine one, and they aren't shifted to the measured gap. As a check of the size, r²SCAN's lowest structures were relaxed again in the large cell. There is no spin–orbit coupling, dispersion term or vibrational energy. Each run's spin is collinear and fixed. Open shells with no net spin were tried only on dangling bonds in a covalent crystal, or where some moments had turned over by themselves. Holes on separate anions were mostly tried only with parallel spins, so their net spin is undecided.", "known_error": "Against 60 measured levels of pairs, most of them in Si and none a deep one in an oxide, this method's HSE06 missed by 0.09 eV on average and by at most 0.42, so close levels or spins may be in the wrong order, and 14 of the 60 came out metastable or at or beyond a band's edge. Against 18 measured binding energies HSE06 missed by 0.21 eV on average and by at most 0.74, nearly always binding too strongly. Other functionals' values weren't checked against measurements. Levels in wide-gap oxides and nitrides are probably less sure, since they move with the share of exact exchange. The large cell moved about 95% of r²SCAN's levels and bindings by 0.09 eV or less, though it tends to move a layered host's further. Searching 61 defects again, with three times the random moves, found a lower state in HSE06 for 5 of them, by 0.2 to 0.5 eV, and at 7 of 183 stable charges.", "definitions": "Each charge has the lowest sites, shape and spin that were found for it, so a level may join states on unlike sites. Levels are thermodynamic. Stable charges, structures and unlabelled values are HSE06's. A level at or just beyond an edge is of a localised state, and may lie inside the real gap, above all where HSE06's is too narrow. Another functional's values are for the same charges, from its own valence band, and may lie outside its own gap. They're left out where no such state was obtained in it, or its lowest isn't counted. A state isn't counted if a carrier has over 30% of its weight spread on the far half of the atoms, so shallow, hydrogen-like levels are missing, and such a donor or acceptor shows as charged across the gap. Nor is one in which the host breaks down at an extreme charge, by joining its anions with more holes than the parts bring or by further atoms leaving their sites, though most that have a milder charge's shape do count, as do most pairs with v_O at +2. Such states weren't searched in full. A state's energy is its cell's less the perfect cell's, with its electrons exchanged at the valence band's top and no reservoir for its atoms. Its nearest atoms are in Å from its middle. An atom's moment is the spin in its share of the cell, which can be a neighbour's dangling bond's. A small v is a vacancy.", "notes_with_values_in_HSE06_unless_they_name_another_method": ["Some of these results are doubtful; see the notes after them."], "band_gap_eV": {"HSE06": 9.45, "PBE0": 10.22, "r2SCAN": 8.03}, "stable_charges_in_HSE06": [1, 0, -1], "charge_transition_levels": [{"transition": "(+1/0)", "above_valence_band_eV": {"HSE06": 0.77, "PBE0": 1.16, "r2SCAN": -0.15, "r2SCAN_in_the_large_cell": -0.15}, "below_conduction_band_in_HSE06_eV": 8.68}, {"transition": "(0/-1)", "above_valence_band_eV": {"HSE06": 1.97, "PBE0": 2.36, "r2SCAN": 1.01, "r2SCAN_in_the_large_cell": 1.02}, "below_conduction_band_in_HSE06_eV": 7.48}], "states": [{"method": "HSE06", "charge": 1, "stable_for_fermi_levels_eV": [0.0, 0.77], "net_spin_μB": 0, "structure": "One F lies between the sites, with 2 F at 1.87 to 2.09 Å and 2 Ca at 2.21 Å. One F lies between the sites, with 2 F at 1.87 to 2.09 Å and 2 Ca at 2.22 Å. A 4-fold site of F is empty, 1.05 Å from the F and 1.05 Å from the F. Those two atoms are 2.09 Å apart. Its largest moments, in μB, are -0.47 on F, 0.46 on F, 0.44 on F and -0.44 on F. With opposed moments it may be a broken-symmetry stand-in, in which case the true spin state and the gaps to other spins may differ.", "energy_eV": {"HSE06": -804.693}, "of_which_Kumagai_Oba_correction_eV": 0.267, "nearest_atoms": ["F 0.00 -1.05 -0.02", "F -0.02 1.05 0.03", "F 0.03 -2.91 -0.02", "F 0.02 2.91 0.00", "Ca -1.53 -1.40 1.54", "Ca 1.57 -1.39 -1.55", "Ca -1.53 1.39 -1.56", "Ca 1.57 1.40 1.54", "F 2.68 0.01 0.00", "F 0.02 0.00 -2.68", "F 0.02 0.00 2.67", "F -2.66 -0.01 -0.01", "F -2.69 2.73 -0.05", "F 0.06 2.73 2.71", "F -2.68 -2.75 0.03", "F 0.06 -2.73 -2.72", "F -0.02 -2.73 2.70", "F 2.73 -2.73 -0.04", "F -0.02 2.73 -2.71", "F 2.72 2.75 0.04"], "next_state_found": {"method": "HSE06", "higher_by_eV": {"HSE06": 0.04}, "net_spin_μB": 2, "structure": "One F lies between the sites, with 2 F at 1.87 to 2.37 Å and 2 Ca at 2.34 Å. Of the host's other atoms, these have drawn apart: F–Ca from 2.35 to 3.08 Å and F–Ca from 2.35 to 3.08 Å. Its largest moments, in μB, are 0.58 on F, 0.50 on F, 0.47 on F and 0.41 on F."}}, {"method": "HSE06", "charge": 0, "stable_for_fermi_levels_eV": [0.77, 1.97], "net_spin_μB": 1, "structure": "One F lies between the sites, with 4 F at 1.93 to 2.42 Å and 3 Ca at 2.55 to 2.56 Å. Its largest moments, in μB, are 0.64 on F and 0.34 on F.", "energy_eV": {"HSE06": -803.925}, "of_which_Kumagai_Oba_correction_eV": 0, "nearest_atoms": ["F 0.00 0.00 0.00", "F -1.11 1.12 -1.12", "F -1.23 1.24 1.67", "F -1.23 -1.67 -1.25", "F 1.68 1.24 -1.24", "Ca -2.52 -0.26 0.25", "Ca 0.26 2.53 0.26", "Ca 0.26 -0.26 -2.54", "F -1.20 -1.61 1.61", "F 1.61 -1.61 -1.21", "F 1.61 1.20 1.61", "F 1.55 -1.54 1.54", "Ca 0.18 -2.91 0.18", "Ca 0.18 -0.18 2.91", "Ca 2.92 -0.18 0.18"], "next_state_found": {"method": "HSE06", "higher_by_eV": {"HSE06": 0.07}, "net_spin_μB": 1, "structure": "One F lies between the sites, with 8 F at 2.20 to 2.49 Å and 4 Ca at 2.71 to 2.73 Å. Its largest moments, in μB, are 0.71 on F, 0.15 on F and 0.13 on F."}}, {"method": "HSE06", "charge": -1, "stable_for_fermi_levels_eV": [1.97, 9.45], "net_spin_μB": 0, "structure": "One F lies between the sites, with 8 F at 2.51 Å and 4 Ca at 2.58 to 2.59 Å.", "energy_eV": {"HSE06": -801.956}, "of_which_Kumagai_Oba_correction_eV": 0.159, "nearest_atoms": ["F 0.00 0.00 0.00", "F 1.45 1.45 -1.45", "F -1.45 1.45 -1.45", "F 1.45 1.45 1.45", "F 1.45 -1.45 -1.45", "F 1.45 -1.45 1.45", "F -1.45 -1.45 -1.45", "F -1.45 1.45 1.45", "F -1.45 -1.45 1.45", "Ca 2.58 0.00 0.00", "Ca 0.00 0.00 -2.58", "Ca 0.00 2.58 0.00", "Ca -2.59 0.00 0.00", "Ca 0.00 -2.59 0.00", "Ca 0.00 0.00 2.59"]}, {"method": "HSE06", "charge": -2, "stable_for_fermi_levels_eV": null, "net_spin_μB": 1, "structure": "One F lies between the sites, with 3 Ca at 2.29 to 2.35 Å and 8 F at 2.45 to 2.95 Å. One F lies between the sites, with 3 Ca at 2.29 to 2.35 Å and 8 F at 2.45 to 2.95 Å. A 4-fold site of F is empty, 1.83 Å from the F and 1.84 Å from the F. Those two atoms are 2.95 Å apart. Its largest moments, in μB, are 0.20 on Ca, 0.20 on Ca and 0.10 on F.", "energy_eV": {"HSE06": -791.777}, "of_which_Kumagai_Oba_correction_eV": 0.77}, {"method": "HSE06", "charge": -3, "stable_for_fermi_levels_eV": null, "net_spin_μB": 0, "structure": "One F lies between the sites, with 8 F at 2.50 to 2.52 Å and 4 Ca at 2.53 to 2.60 Å. One F lies between the sites, with 8 F at 2.49 to 2.53 Å and 4 Ca at 2.54 to 2.60 Å. A 4-fold site of F is empty, 5.91 Å from the F and 4.53 Å from the F. Those two atoms are 6.62 Å apart.", "energy_eV": {"HSE06": -782.302}, "of_which_Kumagai_Oba_correction_eV": 1.522}], "search": {"charges_tried": [-3, -2, -1, 0, 1, 2], "r2SCAN_relaxations_in_the_small_cell": 365, "r2SCAN_relaxations_in_the_main_cell": 44, "HSE06_relaxations": 33}, "host_crystal": {"lattice": "relaxed in r²SCAN", "primitive_cell_Å": ["2.7193 -2.7193 0.0000", "-2.7193 0.0000 -2.7193", "2.7193 2.7193 0.0000"], "atoms_Å": ["Ca 0.0000 0.0000 0.0000", "F 1.3596 -1.3596 -1.3596", "F 1.3596 1.3596 -1.3596"], "static_permittivity_in_r2SCAN_xx_yy_zz": [7.2, 7.2, 7.2], "supercells": {"small": {"atoms": 72, "nearest_image_Å": 10.2}, "main": {"atoms": 120, "nearest_image_Å": 12.8, "matrix": [[-4, -3, -1], [-2, 2, 1], [-2, -3, -4]], "k_point": [0.23, -0.23, 0.25]}, "large": {"atoms": 240, "nearest_image_Å": 16.3}}}, "notes_on_the_results": {"notes_with_values_in_HSE06_unless_they_name_another_method": ["F_i(+1) has another spin within 0.1 eV, so its spin is undecided.", "F_i(+1) has more of the host's atoms off their sites than at -1, so its further carriers may be held by the rearranged host as much as by the defect.", "In HSE06 the host traps a hole by itself, 0.40 eV from the band's edge, so a further one that a defect holds no more than 0.05 eV deeper isn't counted."]}, "run_times": ["search of many r²SCAN relaxations, four at a time, in the small cell, 6 runs (73 atoms): 588 to 1,633 s each on 16 vCPUs (AMD EPYC).", "r²SCAN relaxation, in the main cell, 45 runs: 36 to 239 s each on 8 vCPUs (AMD EPYC).", "HSE06 band edges, in the primitive cell (3 atoms): 7 s on 32 vCPUs (AMD EPYC).", "r²SCAN band edges, in the primitive cell, 2 runs (3 atoms): 5 to 17 s each on 32 vCPUs (AMD EPYC).", "HSE06 relaxation, in the main cell, 34 runs: 5 to 22 s each on one H100.", "r²SCAN relaxation, in the large cell, 7 runs: 4 to 16 s each on one H100.", "PBE0 relaxation, in the main cell, 7 runs: 5 to 9 s each on one H100.", "PBE0 band edges, in the primitive cell (3 atoms): 6 s on 32 vCPUs (AMD EPYC)."]}